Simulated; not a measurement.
{"what": "The passage of one N atom through graphene with a divacancy rebuilt as three pentagons and three heptagons.", "series": ["Non-metal atoms through graphene with a divacancy rebuilt as three pentagons and three heptagons (the atom changes)", "N atoms through openings in graphene (the opening changes)"], "method": "Plane-wave PAW DFT in VASP 6.6.1, with Gaussian smearing of 0.05 eV, and a correction of the energy for the cell's dipole. Structures, and every value that names no other method, are from r²SCAN+rVV10 on a shifted 2×2 k-mesh, at its own lattice constant. Structures, paths and vibrations are on quicker settings (450 eV, coarser grids and softer datasets), and the values under energies are single points at 500 eV. At each minimum and top the next lower total moment was tried too. So was the next higher, if the free guest and the empty sheet have that much, if moments were opposed, or if the gap for turning a spin was under 1.2 eV. Where a low-lying state had two or more unpaired electrons on separate atoms, one start with those opposed was tried as well. The values of HSE06+D3(BJ), rev-vdW-DF2, RPBE+D3(0) are single points at those structures, from r²SCAN+rVV10's lowest spin state and any of another total within 0.4 eV, and not their own minima or saddles. D3 is added by the library dftd3, with no three-body term. Each value under energies includes the change that r²SCAN+rVV10 gave on a shifted 4×4 k-mesh. The periodic cell is neutral, with one guest, and the sheet free-standing, with no substrate or field. Spin is collinear, with no spin–orbit coupling. Energies are static, with no zero-point or thermal terms, except where they say so.", "search": "The learned potential PET-MAD-S 1.6 proposed the structures: it dropped the atom on up to ten spots of each face (or of one, where they're alike) and put it at 16 random places in the sheet, all within 2.3 Å of the defect's middle, and relaxed 1 way through, of which 1 had its minima relaxed in DFT. The minima and tops given here were then relaxed in r²SCAN+rVV10, with every atom free and the cell fixed, by our own optimiser. A hop's images were roughly relaxed across it, each with a spring to its proposed place, and its saddle was then converged with no spring. A saddle's order was tested only in the guest's own vibrations. The atom was also dropped into the widest channel in r²SCAN+rVV10 itself, and straight over the potential's best landing if that lay within the sheet and no other drop had reached it. The path is the lowest over all those hops, which may be joined through copies by symmetry. Hops that looked far lower than the highest weren't climbed. No path was tried on which the atom stays behind in place of one of the sheet's, or carries one away, so a lower route may exist.", "lab_check": "This kind missed its only measured barrier: r²SCAN+rVV10 gives 4.2 eV for H through flat graphene, four times the 1.0 eV that one lab infers for it (Sun et al., arXiv:1912.09220), perhaps of another process. H's binding to graphene is within 3% of a value inferred from its lifetime on graphite, and Si's bond in graphene's vacancy within 4% of its imaged length. Six of seven observed sites or moments are right. The exception is H on h-BN, which is seen on B in a thin film, and here rests unbonded. Nothing is checked for the chalcogenides, or for a barrier at a defect.", "known_errors": "The search can miss a lower path or minimum. Two random cases that were searched again, harder and from another seed, gave the same within 1 meV, which is too few to say how often. The cell's size is still untested for atoms. The other functionals are at the main one's lattice constant, so part of their spread is strain. In graphene and h-BN, RPBE gains about 0.8 eV for each Å by which the sheet's bonds lengthen in all, which can be most of a low barrier, and rev-vdW-DF2 a third of that. ", "definitions": "A minimum counts if the guest has pulled none of the sheet's atoms from its place and lies within 3.1 Å of the defect's axis, or else only where no other was found. A landing is the lowest such one that an atom dropped from that side relaxed into, which can lie within the sheet, or any lower one on the paths at over 0.5 Å from the middle on that side, if the way from there has the same top. A barrier is the path's top over that landing, so it leaves out the energy to get away again afterwards. The binding energy is the free atom's and the empty sheet's, less that of the deepest minimum that counts, which needn't lie on the path. A height is over the sheet's middle plane, as that lies about the atom. ", "empty_sheet": {"cell": "C70", "lattice_constant_A": 2.456, "faces_are_alike": true, "widest_straight_channel_radius_to_the_nuclei_A": 1.59, "buckling_A": 0.0, "cell_moment_muB": 0, "about": "It was relaxed from the lowest form that an earlier search, in our DFT code, had found from starts near the plain cut. One whose atoms have hopped to other sites could be lower."}, "free_atom_moment_muB": {"r²SCAN+rVV10": 3.0, "HSE06+D3(BJ)": 3.0, "rev-vdW-DF2": 3.0, "RPBE+D3(0)": 3.0}, "outcome": "In r²SCAN+rVV10 the top lies 3.6 eV under the free atom, so the barrier and any rate are only those of moving between two bound sites, and not of getting free. In r²SCAN+rVV10 the opening holds the atom 3.3 eV more tightly than the perfect sheet's face does, so getting away costs more than passing.", "energies": {"barrier_from_above_eV": {"r²SCAN+rVV10": 0.16, "HSE06+D3(BJ)": 0.07, "rev-vdW-DF2": 0.26, "RPBE+D3(0)": 0.4}, "binding_energy_eV": {"r²SCAN+rVV10": 3.72, "HSE06+D3(BJ)": 3.96, "rev-vdW-DF2": 3.92, "RPBE+D3(0)": 3.43}, "top_over_the_free_atom_eV": {"r²SCAN+rVV10": -3.56, "HSE06+D3(BJ)": -3.89, "rev-vdW-DF2": -3.67, "RPBE+D3(0)": -3.03}, "deepest_minimum_over_half_a_molecule_of_N₂_eV": {"r²SCAN+rVV10": 1.05, "HSE06+D3(BJ)": 0.91, "rev-vdW-DF2": 1.19, "RPBE+D3(0)": 1.6}, "top_over_half_a_molecule_of_N₂_eV": {"r²SCAN+rVV10": 1.21, "HSE06+D3(BJ)": 0.98, "rev-vdW-DF2": 1.45, "RPBE+D3(0)": 2.01}, "deepest_minimum_over_an_adatom_on_the_perfect_sheet_eV": {"r²SCAN+rVV10": -3.27, "HSE06+D3(BJ)": -3.55, "rev-vdW-DF2": -3.14, "RPBE+D3(0)": -2.77}, "top_over_an_adatom_on_the_perfect_sheet_eV": {"r²SCAN+rVV10": -3.11, "HSE06+D3(BJ)": -3.48, "rev-vdW-DF2": -2.88, "RPBE+D3(0)": -2.37}}, "agreement": {"barrier_from_above": "The 4 functionals span 0.33 eV (206% of r²SCAN+rVV10's value), and agree on the sign.", "binding_energy": "The 4 functionals span 0.53 eV (14% of r²SCAN+rVV10's value), and agree on the sign.", "top_over_the_free_atom": "The 4 functionals span 0.86 eV (24% of r²SCAN+rVV10's value), and agree on the sign.", "note": "At the top the sheet's bonds are 0.24 Å shorter in all than at the landing. By a fit across our cases, that alone raises RPBE+D3(0)'s value by about 0.2 eV, as the sheet isn't at its own lattice constant, so the spread here isn't that of the fully relaxed methods."}, "the_guest's_vibrations_per_cm": {"about": "Harmonic, and negative where imaginary. The sheet is held still, so the top's lowest, which is taken as the one along the path, can be real. Those under about 100, or 200 for H, are within the noise.", "at_the_landing_from_above": [413, 864, 1287], "at_the_top": [260, 923, 1450]}, "what_zero_point_energy_would_add_to_the_barrier_eV": -0.01, "landing_from_above": {"height_A": 0.58, "nearest_neighbours_A": {"C": [1.3, 1.3]}, "moment_in_the_guest's_paw_sphere_muB": 0.0, "guest_bader_charge_e": -1.38, "largest_move_of_a_sheet_atom_A": 0.67, "sheet_bonds_opened": ["C–C from 1.52 to 2.28 Å"], "cell_moment_muB": 0}, "top_of_the_path": {"height_A": 0.0, "nearest_neighbours_A": {"C": [1.28, 1.28]}, "moment_in_the_guest's_paw_sphere_muB": 0.0, "guest_bader_charge_e": -1.45, "largest_move_of_a_sheet_atom_A": 0.39, "sheet_bonds_opened": ["C–C from 1.52 to 2.31 Å"], "cell_moment_muB": 0, "energy_of_deforming_the_sheet_alone_eV": 3.21}, "path": {"about": "From above to below, in r²SCAN+rVV10 on the quicker settings and the coarser mesh. Energies count from the landing from above, and the images' include the smearing's entropy. Images are only roughly relaxed, on springs, and can lie a few per cent over a saddle. Of two humps in a hop that mirror each other only one was climbed.", "steps": [{"minimum_eV": 0.0, "height_A": 0.58, "nearest_neighbours_A": {"C": [1.3, 1.3]}}, {"hop": "climbed", "top_eV": 0.19, "images_height_A": [0.58, 0.34, -0.0, -0.34, -0.58], "images_eV": [0.0, 0.09, 0.19, 0.09, 0.0], "images_cell_moment_muB": [0.0, 0.0, 0.0, 0.0, 0.0]}, {"minimum_eV": 0.0, "height_A": -0.58, "nearest_neighbours_A": {"C": [1.3, 1.3]}}], "crosses_this_far_from_the_axis_A": 1.8}, "structures": {"about": "Cartesian positions in Å, from r²SCAN+rVV10, of the guest and then of 24 of the sheet's atoms about its way.", "cell": [[14.737, 0.0, 0.0], [-7.368, 12.762, 0.0], [0.0, 0.0, 14.0]], "empty": ["C -1.27 3.60 0.00", "C -0.17 2.70 0.00", "C 2.36 -2.65 0.00", "C 2.42 -1.20 0.00", "C 2.42 1.20 0.00", "C 1.12 3.37 0.00", "C 2.36 2.65 0.00", "C 3.75 -0.70 0.00", "C -3.70 -3.60 0.00", "C -4.78 -1.42 0.00", "C -4.78 1.42 0.00", "C -3.48 0.72 0.00", "C -2.48 -2.90 0.00", "C -1.27 -3.60 0.00", "C -3.48 -0.72 0.00", "C -2.25 -1.50 0.00", "C -2.25 1.50 0.00", "C -2.48 2.90 0.00", "C -0.17 -2.70 0.00", "C 1.12 -3.37 0.00", "C 0.00 0.00 0.00", "C 1.49 0.00 0.00", "C -0.74 1.29 0.00", "C -0.74 -1.29 0.00"], "landing_from_above": ["N -1.54 -0.88 0.82", "C -1.27 3.57 -0.03", "C -0.15 2.70 -0.02", "C 2.38 -2.64 -0.05", "C 2.48 -1.18 -0.08", "C 2.52 1.25 -0.13", "C 1.14 3.37 -0.05", "C 2.40 2.68 -0.09", "C 3.79 -0.69 -0.15", "C -3.77 -3.63 0.14", "C -4.93 -1.44 0.12", "C -4.80 1.41 0.06", "C -3.53 0.69 0.17", "C -2.56 -2.94 0.31", "C -1.29 -3.53 0.22", "C -3.73 -0.74 0.32", "C -2.62 -1.57 0.56", "C -2.24 1.45 0.10", "C -2.47 2.85 0.01", "C -0.11 -2.69 0.17", "C 1.15 -3.38 0.02", "C 0.25 0.10 0.11", "C 1.63 0.08 -0.06", "C -0.66 1.29 0.07", "C -0.37 -1.25 0.40"], "top_of_the_path": ["N -1.58 -0.86 0.00", "C -1.27 3.58 0.00", "C -0.14 2.70 0.00", "C 2.39 -2.64 0.00", "C 2.49 -1.18 0.00", "C 2.54 1.26 0.00", "C 1.14 3.37 0.00", "C 2.41 2.69 0.00", "C 3.79 -0.68 0.00", "C -3.78 -3.65 0.00", "C -4.95 -1.44 0.00", "C -4.81 1.42 0.00", "C -3.54 0.69 0.00", "C -2.57 -2.95 0.00", "C -1.28 -3.53 0.00", "C -3.75 -0.74 0.00", "C -2.64 -1.57 0.00", "C -2.24 1.45 0.00", "C -2.47 2.86 0.00", "C -0.10 -2.70 0.00", "C 1.16 -3.40 0.00", "C 0.28 0.11 0.00", "C 1.65 0.10 0.00", "C -0.65 1.31 0.00", "C -0.36 -1.25 0.00"]}, "run_times": ["r²SCAN+rVV10 relaxations of the perfect sheet's unit in VASP, at eight lattice constants (2 atoms): 292 s on 8 vCPUs (AMD EPYC).", "r²SCAN+rVV10 relaxation in VASP, with any trials of other spin states, 5 runs (70 to 71 atoms): 1,728 to 7,154 s each on 16 vCPUs (AMD EPYC, Intel Xeon).", "a search for resting places and paths, by the learned potential PET-MAD-S 1.6 (71 atoms): 111 s on 8 vCPUs (AMD EPYC).", "r²SCAN+rVV10 relaxation of one image across its path, in VASP, 3 runs (71 atoms): 765 to 1,289 s each on 16 vCPUs (AMD EPYC).", "r²SCAN+rVV10 search for a saddle in VASP, with the guest's vibrations and any trials of other spin states there (71 atoms): 2,546 s on 16 vCPUs (Intel Xeon).", "single points in VASP, with any trials of other spin states, by r²SCAN+rVV10, rev-vdW-DF2, RPBE+D3(0), 3 runs (70 to 71 atoms): 3,629 to 5,606 s each on 16 vCPUs (AMD EPYC).", "single points in VASP, with any trials of other spin states, by r²SCAN+rVV10, HSE06+D3(BJ), 3 runs (70 to 71 atoms): 4,890 to 5,901 s each on 32 vCPUs (AMD EPYC, Intel Xeon).", "single points in VASP, with any trials of other spin states, by r²SCAN+rVV10 (70 atoms): 2,071 s on 16 vCPUs (AMD EPYC).", "the guest's vibrations by finite differences, in r²SCAN+rVV10, in VASP (71 atoms): 869 s on 16 vCPUs (AMD EPYC).", "single points in VASP, with any trials of other spin states, by r²SCAN+rVV10, rev-vdW-DF2, RPBE+D3(0), 2 runs (1 to 2 atoms): 185 to 362 s each on 8 vCPUs (AMD EPYC, Intel Xeon).", "single points in VASP, with any trials of other spin states, by r²SCAN+rVV10, HSE06+D3(BJ), 2 runs (1 to 2 atoms): 123 to 265 s each on 8 vCPUs (AMD EPYC, Intel Xeon).", "single points in VASP, with any trials of other spin states, by r²SCAN+rVV10 (1 atoms): 145 s on 8 vCPUs (AMD EPYC).", "r²SCAN+rVV10 relaxation in VASP, with any trials of other spin states (2 atoms): 235 s on 8 vCPUs (AMD EPYC)."]}